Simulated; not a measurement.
{"material": "amorphous Al₀.₈Mg₀.₂O₁.₄ on 4H-SiC", "family": "amorphous insulators on GaN and silicon carbide", "design": {"channel": "4H-SiC", "host": "Al", "guest": "Mg", "share": 0.2, "nitrogen": 0}, "what": "one cell of amorphous Al₀.₈Mg₀.₂O₁.₄", "formula": "Al40Mg10O70", "method": "Quenched from the melt with the learned potential PET-MAD, which also gave the vibrations, and relaxed with its cell in r²SCAN (our DFT code). The gap with vibrations is from one snapshot, so its difference from the gap at rest is noisy. A gap is at Γ. It passes over one filled level for every 20 anions, and up to as many empty ones that are spread over fewer than ten atoms. Our DFT code is version 0.2.0, and VASP is version 6.6.1, in our patched build r10. PET-MAD gives forces in two ways, as the gradient of its energy and by a quicker direct prediction, which needn't agree with it. This cell was quenched with the gradient, and the glasses in the method's own check against measurements with the direct forces. The optical permittivity is from r²SCAN in VASP.", "check_against_measurements": {"summary": "Barriers for holes were compared with 18 photoemission values from three groups, mostly of simple oxides on GaN. A change of insulator within one group's values was 0.63 eV off, against 1.03 eV for predicting no change, but among the metal oxides alone it was hardly better than predicting no change. Barriers for electrons failed the same check (1.6 eV off, no better than no change), and oxynitrides, the interface's own dipole and the other properties are unchecked.", "properties": {"barrier for holes": {"bar": "missed, with an error in a change of 0.63 eV, where 0.5 was allowed and predicting no change gives 1.03", "least_change_taken_as_resolved": "0.65 eV"}}, "failed": {"barrier for electrons": "an error in a change of 1.63 eV, against a bar of 0.50 and 1.60 for predicting no change"}}, "known_limit": "Against 12 measured cases on GaN and SiC, ten of this method's conduction edges were within about 0.8 eV, as often high as low. MgO's was about 3 eV too low, and that of an oxide of Al and Ti 1.5 eV too high. So a change in the barrier for electrons between insulators was no better than predicting none.", "caveats": ["By our own rule, a cell is partly crystallised if its cations' strongest Bragg peak is over half a perfect crystal's. Glassy ones have 0.15 to 0.4 of it, and some lie between.", "The hybrid's gaps of these glasses can miss those of real films by about 2 eV either way. Silica's is 9.9 eV against a measured 8.9 (Afanas'ev and Stesmans, 2000), and MgO's barriers on GaN are 2.3 eV for holes and 0.1 for electrons, against a measured 1.2 and 2.8 (Supardan and colleagues, 2019)."], "quench_ps": 14.1, "partly_crystallised": false, "density_g_cm3": 2.883, "optical_permittivity_zz": 2.651, "gap_ev": {"r2scan": 4.197, "hse06": 5.277, "dielectric_dependent_pbe0": 7.284, "dielectric_dependent_pbe0_with_vibrations": 6.899}, "cations": {"Al": {"anions_around": 4.35, "median_bond_angstrom": 1.789}, "Mg": {"anions_around": 4.7, "median_bond_angstrom": 2.036}}, "largest_force_left_ev_angstrom": 0.07, "structure_from_learned_potential": {"lattice_angstrom": [[11.197, 0.0, 0.0], [0.0, 11.197, 0.0], [0.0, 0.0, 11.197]], "sites_fractional": [["O", 0.9934, 0.7421, 0.9762], ["O", 0.45, 0.2424, 0.8767], ["O", 0.851, 0.4705, 0.4814], ["O", 0.6051, 0.2274, 0.7203], ["Al", 0.7072, 0.4118, 0.4765], ["O", 0.4243, 0.4155, 0.7101], ["Al", 0.129, 0.7966, 0.0393], ["O", 0.543, 0.2111, 0.4509], ["Al", 0.3218, 0.2895, 0.952], ["O", 0.415, 0.667, 0.0739], ["O", 0.7596, 0.1559, 0.3089], ["O", 0.6732, 0.4281, 0.7301], ["Al", 0.8828, 0.7628, 0.6441], ["O", 0.0423, 0.5746, 0.3253], ["Al", 0.8747, 0.2364, 0.2192], ["O", 0.2251, 0.1649, 0.9368], ["Al", 0.3954, 0.1216, 0.4883], ["Al", 0.2642, 0.7068, 0.7808], ["Al", 0.5431, 0.3601, 0.8045], ["Al", 0.3887, 0.7845, 0.9773], ["Mg", 0.9362, 0.3344, 0.5481], ["Mg", 0.4441, 0.3722, 0.541], ["Al", 0.7635, 0.2868, 0.7128], ["Al", 0.1061, 0.1926, 0.8362], ["O", 0.2271, 0.8352, 0.6947], ["Al", 0.176, 0.5275, 0.9701], ["Mg", 0.3737, 0.9308, 0.6632], ["O", 0.991, 0.1312, 0.2301], ["Al", 0.0187, 0.4763, 0.2012], ["O", 0.0435, 0.941, 0.5434], ["O", 0.644, 0.8793, 0.7425], ["Al", 0.6548, 0.9546, 0.9986], ["O", 0.6078, 0.3883, 0.9629], ["O", 0.3834, 0.0824, 0.3329], ["Mg", 0.5303, 0.5378, 0.0321], ["O", 0.8888, 0.9196, 0.7044], ["Al", 0.0697, 0.9124, 0.7004], ["Al", 0.2692, 0.4305, 0.7417], ["O", 0.7982, 0.9259, 0.9318], ["O", 0.7834, 0.2867, 0.101], ["O", 0.1627, 0.9699, 0.3068], ["O", 0.0313, 0.7569, 0.7258], ["Al", 0.1662, 0.6756, 0.3135], ["Al", 0.8947, 0.8488, 0.0277], ["O", 0.9645, 0.6885, 0.5256], ["O", 0.6699, 0.5444, 0.1437], ["O", 0.0312, 0.1993, 0.5045], ["O", 0.1616, 0.7487, 0.1805], ["O", 0.343, 0.3148, 0.0991], ["O", 0.4132, 0.7486, 0.8192], ["O", 0.9741, 0.3474, 0.2751], ["Al", 0.6451, 0.894, 0.5827], ["Mg", 0.179, 0.1729, 0.6031], ["O", 0.4915, 0.069, 0.6259], ["O", 0.8811, 0.9275, 0.3093], ["O", 0.9031, 0.3633, 0.714], ["O", 0.2782, 0.0141, 0.5327], ["O", 0.7626, 0.7966, 0.535], ["O", 0.2864, 0.4362, 0.9032], ["Mg", 0.628, 0.2092, 0.0423], ["Al", 0.794, 0.8137, 0.3828], ["Al", 0.018, 0.9808, 0.2348], ["Mg", 0.9094, 0.0635, 0.5834], ["O", 0.6827, 0.0326, 0.1257], ["Al", 0.297, 0.428, 0.2101], ["O", 0.3225, 0.2502, 0.5367], ["Al", 0.629, 0.1548, 0.5735], ["O", 0.4544, 0.4836, 0.2065], ["O", 0.231, 0.5796, 0.6919], ["O", 0.3945, 0.8309, 0.2733], ["O", 0.5643, 0.4779, 0.4678], ["O", 0.0571, 0.5045, 0.8747], ["O", 0.5403, 0.6662, 0.3173], ["O", 0.8112, 0.6678, 0.327], ["Mg", 0.098, 0.2319, 0.3385], ["O", 0.7186, 0.0294, 0.5472], ["Al", 0.3036, 0.0321, 0.9639], ["Al", 0.7915, 0.6425, 0.171], ["Al", 0.7417, 0.0048, 0.264], ["Al", 0.5057, 0.1134, 0.7945], ["O", 0.6158, 0.6287, 0.8807], ["O", 0.5406, 0.8499, 0.975], ["O", 0.1905, 0.7633, 0.4413], ["Al", 0.572, 0.7713, 0.8368], ["Al", 0.3726, 0.1985, 0.21], ["O", 0.5062, 0.8479, 0.5235], ["Al", 0.1726, 0.9197, 0.461], ["O", 0.3906, 0.0111, 0.8339], ["Al", 0.5209, 0.8138, 0.3714], ["O", 0.5308, 0.2188, 0.1935], ["O", 0.629, 0.0744, 0.895], ["O", 0.0209, 0.9242, 0.09], ["Al", 0.9533, 0.39, 0.8588], ["Al", 0.6229, 0.2378, 0.3137], ["O", 0.2851, 0.5753, 0.2977], ["Al", 0.3161, 0.9673, 0.248], ["O", 0.6587, 0.8881, 0.3352], ["O", 0.7473, 0.2756, 0.5499], ["Mg", 0.1285, 0.6917, 0.5894], ["O", 0.2599, 0.2955, 0.2938], ["O", 0.9973, 0.2584, 0.9209], ["Mg", 0.9677, 0.6467, 0.8418], ["O", 0.0996, 0.0638, 0.745], ["Al", 0.9167, 0.5926, 0.4187], ["O", 0.7863, 0.7844, 0.1162], ["O", 0.8208, 0.6567, 0.7442], ["O", 0.1573, 0.4777, 0.1201], ["Al", 0.5797, 0.5083, 0.3005], ["O", 0.8261, 0.4759, 0.9135], ["Al", 0.7757, 0.9958, 0.7908], ["Al", 0.7582, 0.4337, 0.0524], ["O", 0.8186, 0.1378, 0.7363], ["O", 0.2624, 0.8829, 0.9957], ["O", 0.2158, 0.6782, 0.933], ["Al", 0.7301, 0.55, 0.8083], ["O", 0.8903, 0.5263, 0.1288], ["O", 0.6855, 0.3824, 0.3187], ["O", 0.1753, 0.3009, 0.7343], ["O", 0.3382, 0.0611, 0.119], ["Al", 0.4047, 0.657, 0.2296]]}, "structure_after_r2scan": {"lattice_angstrom": [[11.12, -0.127, 0.044], [-0.127, 11.153, 0.166], [0.044, 0.166, 11.346]], "sites_fractional": [["O", 0.9954, 0.761, 0.9632], ["O", 0.4392, 0.2466, 0.8724], ["O", 0.8564, 0.4669, 0.4812], ["O", 0.5989, 0.2286, 0.7197], ["Al", 0.7116, 0.4078, 0.473], ["O", 0.4251, 0.4224, 0.7105], ["Al", 0.1225, 0.8076, 0.0435], ["O", 0.5486, 0.2048, 0.4502], ["Al", 0.3165, 0.29, 0.9552], ["O", 0.4137, 0.6627, 0.0743], ["O", 0.7619, 0.1527, 0.3066], ["O", 0.6741, 0.4275, 0.7351], ["Al", 0.883, 0.7588, 0.6405], ["O", 0.0447, 0.5727, 0.3271], ["Al", 0.8783, 0.236, 0.2174], ["O", 0.2195, 0.1629, 0.9406], ["Al", 0.3986, 0.1221, 0.485], ["Al", 0.2641, 0.706, 0.7767], ["Al", 0.5403, 0.3615, 0.8061], ["Al", 0.3784, 0.7765, 0.9735], ["Mg", 0.9395, 0.334, 0.5557], ["Mg", 0.4473, 0.3756, 0.5475], ["Al", 0.7601, 0.2857, 0.7153], ["Al", 0.104, 0.1891, 0.8354], ["O", 0.2258, 0.8356, 0.6933], ["Al", 0.1778, 0.5286, 0.9705], ["Mg", 0.3712, 0.935, 0.6674], ["O", 0.9939, 0.1316, 0.2311], ["Al", 0.0207, 0.4809, 0.2021], ["O", 0.0469, 0.9414, 0.5415], ["O", 0.6458, 0.8807, 0.7416], ["Al", 0.6477, 0.9601, 0.9987], ["O", 0.6062, 0.3878, 0.9644], ["O", 0.385, 0.0821, 0.3319], ["Mg", 0.5291, 0.5334, 0.0351], ["O", 0.8925, 0.9153, 0.6993], ["Al", 0.0707, 0.9101, 0.6976], ["Al", 0.2696, 0.4316, 0.7434], ["O", 0.7911, 0.9319, 0.9279], ["O", 0.7869, 0.2894, 0.102], ["O", 0.1655, 0.9683, 0.3047], ["O", 0.0297, 0.7509, 0.7191], ["Al", 0.1684, 0.6778, 0.3134], ["Al", 0.8924, 0.8583, 0.0227], ["O", 0.962, 0.691, 0.5199], ["O", 0.6716, 0.5435, 0.1435], ["O", 0.0315, 0.2008, 0.5061], ["O", 0.1493, 0.7482, 0.1802], ["O", 0.3441, 0.3183, 0.0983], ["O", 0.413, 0.7518, 0.8156], ["O", 0.9761, 0.3477, 0.2726], ["Al", 0.6436, 0.8914, 0.5811], ["Mg", 0.181, 0.1734, 0.6037], ["O", 0.493, 0.0652, 0.6277], ["O", 0.8837, 0.9249, 0.3101], ["O", 0.9023, 0.363, 0.7182], ["O", 0.2798, 0.0141, 0.5312], ["O", 0.7607, 0.7942, 0.5366], ["O", 0.2829, 0.4361, 0.9024], ["Mg", 0.6294, 0.2096, 0.0457], ["Al", 0.795, 0.8097, 0.3859], ["Al", 0.0206, 0.9811, 0.2347], ["Mg", 0.9106, 0.0604, 0.5748], ["O", 0.6875, 0.0288, 0.1258], ["Al", 0.2971, 0.4282, 0.21], ["O", 0.3284, 0.2493, 0.5369], ["Al", 0.6306, 0.1508, 0.5767], ["O", 0.4554, 0.4819, 0.2121], ["O", 0.2297, 0.5795, 0.6912], ["O", 0.3962, 0.829, 0.2721], ["O", 0.5703, 0.4757, 0.4669], ["O", 0.0553, 0.5077, 0.8806], ["O", 0.5426, 0.6645, 0.3165], ["O", 0.8108, 0.6657, 0.3271], ["Mg", 0.0972, 0.2328, 0.3394], ["O", 0.7206, 0.0277, 0.5453], ["Al", 0.3041, 0.0336, 0.9665], ["Al", 0.7937, 0.6439, 0.1726], ["Al", 0.7446, 0.0016, 0.2628], ["Al", 0.5003, 0.1173, 0.7989], ["O", 0.6127, 0.6277, 0.8831], ["O", 0.5364, 0.8488, 0.9728], ["O", 0.1924, 0.7633, 0.4395], ["Al", 0.5712, 0.7722, 0.8398], ["Al", 0.3743, 0.2004, 0.2096], ["O", 0.506, 0.8432, 0.5216], ["Al", 0.1753, 0.9198, 0.4589], ["O", 0.382, 0.0136, 0.8327], ["Al", 0.5205, 0.8097, 0.3726], ["O", 0.5337, 0.2208, 0.1949], ["O", 0.6089, 0.0863, 0.9122], ["O", 0.0188, 0.9313, 0.0904], ["Al", 0.9525, 0.3898, 0.8606], ["Al", 0.6263, 0.2344, 0.3134], ["O", 0.2844, 0.5766, 0.2952], ["Al", 0.3208, 0.9671, 0.247], ["O", 0.6607, 0.8844, 0.3367], ["O", 0.7481, 0.2749, 0.5542], ["Mg", 0.1271, 0.6907, 0.5873], ["O", 0.2613, 0.2926, 0.2932], ["O", 0.9956, 0.2552, 0.9183], ["Mg", 0.9636, 0.6491, 0.8456], ["O", 0.0988, 0.0617, 0.7449], ["Al", 0.9189, 0.5925, 0.4168], ["O", 0.7896, 0.7848, 0.1135], ["O", 0.8176, 0.6572, 0.7457], ["O", 0.1596, 0.479, 0.1203], ["Al", 0.5822, 0.5065, 0.3023], ["O", 0.8269, 0.4779, 0.9152], ["Al", 0.7805, 0.9847, 0.7808], ["Al", 0.7603, 0.437, 0.0551], ["O", 0.81, 0.1332, 0.7346], ["O", 0.2618, 0.8834, 0.0002], ["O", 0.2236, 0.6791, 0.9304], ["Al", 0.7264, 0.5491, 0.8129], ["O", 0.8939, 0.5322, 0.1283], ["O", 0.6885, 0.3813, 0.3189], ["O", 0.175, 0.3005, 0.7331], ["O", 0.3418, 0.0633, 0.1184], ["Al", 0.4093, 0.6548, 0.2283]]}, "run_times": ["r²SCAN and HSE06 on the channel's crystal in our DFT code (8 atoms): 8 s on 16 vCPUs (Intel Xeon).", "melt and quench of the insulator on the channel with PET-MAD, 10 runs (300 atoms): 950 to 1,777 s each on 16 vCPUs (AMD EPYC, Intel Xeon).", "r²SCAN relaxation of the stack in our DFT code, 10 runs (396 atoms): 153 to 339 s each on 16 vCPUs (Intel Xeon).", "melt, quench and vibrations of the glass with PET-MAD, on its energy's gradient, 6 runs (120 atoms): 5,809 to 6,019 s each on 4 vCPUs (AMD EPYC).", "r²SCAN relaxation of the glass in our DFT code, 6 runs (120 atoms): 62 to 354 s each on 16 vCPUs (AMD EPYC, Intel Xeon).", "levels of the glass in our DFT code, once with HSE06 and twice with dielectric-dependent PBE0, 6 runs (120 atoms): 157 to 385 s each on 16 vCPUs (AMD EPYC, Intel Xeon)."]}